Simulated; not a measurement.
{"material": "amorphous Hf₀.₅Y₀.₅O₁.₀₇N₀.₄₆ on 4H-SiC", "family": "amorphous insulators on GaN and silicon carbide", "design": {"channel": "4H-SiC", "host": "Hf", "guest": "Y", "share": 0.5, "nitrogen": 0.3}, "what": "one periodic stack of amorphous Hf₀.₅Y₀.₅O₁.₀₇N₀.₄₆ and 4H-SiC(0001), with two interfaces", "formula": "Hf19Y19C120H24N21O47Si120", "method": "Quenched from the melt with the learned potential PET-MAD, and partly relaxed in r²SCAN with the channel's inner planes held. The barriers use this stack's line-up, HSE06 edges for the channel, and dielectric-dependent PBE0 edges for the vibrating glass. The channel is two mirrored halves, whose backs are capped with hydrogen and face each other across a gap.", "check_against_measurements": {"summary": "Barriers for holes were compared with 18 photoemission values from three groups, mostly of simple oxides on GaN. A change of insulator within one group's values was 0.63 eV off, against 1.03 eV for predicting no change, but among the metal oxides alone it was hardly better than predicting no change. Barriers for electrons failed the same check (1.6 eV off, no better than no change), and oxynitrides, the interface's own dipole and the other properties are unchecked.", "properties": {"barrier for holes": {"bar": "missed, with an error in a change of 0.63 eV, where 0.5 was allowed and predicting no change gives 1.03", "least_change_taken_as_resolved": "0.65 eV"}}, "failed": {"barrier for electrons": "an error in a change of 1.63 eV, against a bar of 0.50 and 1.60 for predicting no change"}}, "known_limit": "Against 12 measured cases on GaN and SiC, ten of this method's conduction edges were within about 0.8 eV, as often high as low. MgO's was about 3 eV too low, and that of an oxide of Al and Ti 1.5 eV too high. So a change in the barrier for electrons between insulators was no better than predicting none.", "caveats": ["By our own rule, a cell is partly crystallised if its cations' strongest Bragg peak is over half a perfect crystal's. Glassy ones have 0.15 to 0.4 of it, and some lie between.", "The hybrid's gaps of these glasses can miss those of real films by about 2 eV either way. Silica's is 9.9 eV against a measured 8.9 (Afanas'ev and Stesmans, 2000), and MgO's barriers on GaN are 2.3 eV for holes and 0.1 for electrons, against a measured 1.2 and 2.8 (Supardan and colleagues, 2019)."], "against_photoemission": "This very pair wasn't compared. In the check's Al₂Hf₂O₇ on 4H-SiC, the insulator's conduction edge over the channel's valence edge is 0.24 eV below one group's measured value, and the barrier for holes is 1.01 eV above one group's measured value. In the check's HfO₂ on 4H-SiC, the insulator's conduction edge over the channel's valence edge is 0.23 eV above one group's measured value, and the barrier for holes is 0.57 eV above one group's measured value. Nitrogen moves the valence edge, and this design may miss by another amount.", "quench_ps": 13.8, "partly_crystallised": false, "strongest_bragg_peak_of_the_cations": 0.316, "barriers_ev": {"electrons": -0.387, "holes": 1.428}, "r2scan_gap_at_one_k_point_ev": 1.168, "largest_force_left_ev_angstrom": 0.147, "structure_from_learned_potential": {"lattice_angstrom": [[9.228, 5.328, 0.0], [-9.228, 5.328, 0.0], [0.0, 0.0, 44.628]], "sites_fractional": [["Si", 0.9986, 0.5004, 0.6142], ["Si", 0.1602, 0.8319, 0.613], ["Si", 0.9959, 0.9994, 0.6103], ["Si", 0.1647, 0.3362, 0.6131], ["Si", 0.3293, 0.6712, 0.6162], ["Si", 0.3277, 0.1659, 0.6152], ["Si", 0.4965, 0.4987, 0.6171], ["Si", 0.6664, 0.8427, 0.6161], ["Si", 0.4954, 0.0024, 0.6145], ["Si", 0.6645, 0.3326, 0.6161], ["Si", 0.8262, 0.6663, 0.6127], ["Si", 0.8388, 0.1721, 0.6157], ["C", 0.1641, 0.6678, 0.5995], ["C", 0.3286, 0.0003, 0.6001], ["C", 0.1647, 0.1681, 0.5994], ["C", 0.3329, 0.5039, 0.6011], ["C", 0.4973, 0.8363, 0.6009], ["C", 0.497, 0.3326, 0.6011], ["C", 0.6609, 0.6692, 0.6008], ["C", 0.8313, 0.0027, 0.5992], ["C", 0.666, 0.1673, 0.6012], ["C", 0.8296, 0.4997, 0.6003], ["C", 0.9951, 0.8317, 0.599], ["C", 0.0, 0.3365, 0.5991], ["Si", 0.1666, 0.6666, 0.5578], ["Si", 0.3332, 0.0003, 0.5578], ["Si", 0.1664, 0.167, 0.5573], ["Si", 0.3338, 0.5012, 0.5585], ["Si", 0.4996, 0.8337, 0.5584], ["Si", 0.4997, 0.3335, 0.5586], ["Si", 0.6647, 0.6668, 0.5584], ["Si", 0.8327, 0.0003, 0.5575], ["Si", 0.6666, 0.1669, 0.5585], ["Si", 0.8321, 0.4992, 0.5581], ["Si", 0.999, 0.8329, 0.5569], ["Si", 0.9998, 0.3338, 0.5576], ["C", 0.1667, 0.5, 0.5437], ["C", 0.3333, 0.8333, 0.5437], ["C", 0.1667, 1.0, 0.5437], ["C", 0.3333, 0.3333, 0.5437], ["C", 0.5, 0.6667, 0.5437], ["C", 0.5, 0.1667, 0.5437], ["C", 0.6667, 0.5, 0.5437], ["C", 0.8333, 0.8333, 0.5437], ["C", 0.6667, 1.0, 0.5437], ["C", 0.8333, 0.3333, 0.5437], ["C", 0.0, 0.6667, 0.5437], ["C", 0.0, 0.1667, 0.5437], ["Si", 0.1667, 0.5, 0.5012], ["Si", 0.3333, 0.8333, 0.5012], ["Si", 0.1667, 1.0, 0.5012], ["Si", 0.3333, 0.3333, 0.5012], ["Si", 0.5, 0.6667, 0.5012], ["Si", 0.5, 0.1667, 0.5012], ["Si", 0.6667, 0.5, 0.5012], ["Si", 0.8333, 0.8333, 0.5012], ["Si", 0.6667, 1.0, 0.5012], ["Si", 0.8333, 0.3333, 0.5012], ["Si", 0.0, 0.6667, 0.5012], ["Si", 0.0, 0.1667, 0.5012], ["C", 0.1667, 0.6667, 0.4871], ["C", 0.3333, 0.0, 0.4871], ["C", 0.1667, 0.1667, 0.4871], ["C", 0.3333, 0.5, 0.4871], ["C", 0.5, 0.8333, 0.4871], ["C", 0.5, 0.3333, 0.4871], ["C", 0.6667, 0.6667, 0.4871], ["C", 0.8333, 0.0, 0.4871], ["C", 0.6667, 0.1667, 0.4871], ["C", 0.8333, 0.5, 0.4871], ["C", 0.0, 0.8333, 0.4871], ["C", 0.0, 0.3333, 0.4871], ["Si", 0.1667, 0.6667, 0.4448], ["Si", 0.3333, 0.0, 0.4448], ["Si", 0.1667, 0.1667, 0.4448], ["Si", 0.3333, 0.5, 0.4448], ["Si", 0.5, 0.8333, 0.4448], ["Si", 0.5, 0.3333, 0.4448], ["Si", 0.6667, 0.6667, 0.4448], ["Si", 0.8333, 0.0, 0.4448], ["Si", 0.6667, 0.1667, 0.4448], ["Si", 0.8333, 0.5, 0.4448], ["Si", 0.0, 0.8333, 0.4448], ["Si", 0.0, 0.3333, 0.4448], ["C", 1.0, 0.5, 0.4308], ["C", 0.1667, 0.8333, 0.4308], ["C", 0.0, 0.0, 0.4308], ["C", 0.1667, 0.3333, 0.4308], ["C", 0.3333, 0.6667, 0.4308], ["C", 0.3333, 0.1667, 0.4308], ["C", 0.5, 0.5, 0.4308], ["C", 0.6667, 0.8333, 0.4308], ["C", 0.5, 1.0, 0.4308], ["C", 0.6667, 0.3333, 0.4308], ["C", 0.8333, 0.6667, 0.4308], ["C", 0.8333, 0.1667, 0.4308], ["Si", 1.0, 0.5, 0.3884], ["Si", 0.1667, 0.8333, 0.3884], ["Si", 0.0, 0.0, 0.3884], ["Si", 0.1667, 0.3333, 0.3884], ["Si", 0.3333, 0.6667, 0.3884], ["Si", 0.3333, 0.1667, 0.3884], ["Si", 0.5, 0.5, 0.3884], ["Si", 0.6667, 0.8333, 0.3884], ["Si", 0.5, 1.0, 0.3884], ["Si", 0.6667, 0.3333, 0.3884], ["Si", 0.8333, 0.6667, 0.3884], ["Si", 0.8333, 0.1667, 0.3884], ["C", 0.1667, 0.6667, 0.3742], ["C", 0.3333, 0.0, 0.3742], ["C", 0.1667, 0.1667, 0.3742], ["C", 0.3333, 0.5, 0.3742], ["C", 0.5, 0.8333, 0.3742], ["C", 0.5, 0.3333, 0.3742], ["C", 0.6667, 0.6667, 0.3742], ["C", 0.8333, 0.0, 0.3742], ["C", 0.6667, 0.1667, 0.3742], ["C", 0.8333, 0.5, 0.3742], ["C", 0.0, 0.8333, 0.3742], ["C", 0.0, 0.3333, 0.3742], ["H", 0.1667, 0.6667, 0.3503], ["H", 0.3333, 0.0, 0.3503], ["H", 0.1667, 0.1667, 0.3503], ["H", 0.3333, 0.5, 0.3503], ["H", 0.5, 0.8333, 0.3503], ["H", 0.5, 0.3333, 0.3503], ["H", 0.6667, 0.6667, 0.3503], ["H", 0.8333, 0.0, 0.3503], ["H", 0.6667, 0.1667, 0.3503], ["H", 0.8333, 0.5, 0.3503], ["H", 0.0, 0.8333, 0.3503], ["H", 0.0, 0.3333, 0.3503], ["Si", 0.0031, 0.4989, 0.9992], ["Si", 0.1688, 0.8372, 0.9999], ["Si", 0.0026, 0.0058, 0.0013], ["Si", 0.1753, 0.3392, 0.0012], ["Si", 0.3356, 0.67, 0.0013], ["Si", 0.3344, 0.1702, 0.9992], ["Si", 0.5042, 0.5046, 0.0013], ["Si", 0.6698, 0.8373, 0.0002], ["Si", 0.498, 0.0022, 0.9969], ["Si", 0.6685, 0.3368, 0.9987], ["Si", 0.8402, 0.6723, 0.9992], ["Si", 0.8333, 0.166, 0.9992], ["C", 0.1668, 0.6671, 0.0138], ["C", 0.3359, 0.0039, 0.0136], ["C", 0.1702, 0.1716, 0.0144], ["C", 0.3375, 0.5045, 0.0151], ["C", 0.5014, 0.8377, 0.0136], ["C", 0.5028, 0.3363, 0.0137], ["C", 0.6713, 0.6703, 0.0141], ["C", 0.8348, 0.0037, 0.0145], ["C", 0.6674, 0.1684, 0.0123], ["C", 0.8367, 0.5017, 0.013], ["C", 0.0026, 0.8379, 0.0147], ["C", 0.0025, 0.3326, 0.0132], ["Si", 0.1664, 0.6667, 0.0563], ["Si", 0.3342, 0.0008, 0.0559], ["Si", 0.1674, 0.1674, 0.0566], ["Si", 0.3341, 0.5008, 0.057], ["Si", 0.5001, 0.8346, 0.0561], ["Si", 0.5007, 0.3336, 0.0562], ["Si", 0.6678, 0.6674, 0.0563], ["Si", 0.8333, 0.0007, 0.0566], ["Si", 0.6664, 0.1666, 0.0555], ["Si", 0.8339, 0.5003, 0.0558], ["Si", 0.0002, 0.8339, 0.0565], ["Si", 0.0001, 0.3329, 0.0562], ["C", 0.1667, 0.5, 0.0704], ["C", 0.3333, 0.8333, 0.0704], ["C", 0.1667, 1.0, 0.0704], ["C", 0.3333, 0.3333, 0.0704], ["C", 0.5, 0.6667, 0.0704], ["C", 0.5, 0.1667, 0.0704], ["C", 0.6667, 0.5, 0.0704], ["C", 0.8333, 0.8333, 0.0704], ["C", 0.6667, 1.0, 0.0704], ["C", 0.8333, 0.3333, 0.0704], ["C", 0.0, 0.6667, 0.0704], ["C", 0.0, 0.1667, 0.0704], ["Si", 0.1667, 0.5, 0.1128], ["Si", 0.3333, 0.8333, 0.1128], ["Si", 0.1667, 1.0, 0.1128], ["Si", 0.3333, 0.3333, 0.1128], ["Si", 0.5, 0.6667, 0.1128], ["Si", 0.5, 0.1667, 0.1128], ["Si", 0.6667, 0.5, 0.1128], ["Si", 0.8333, 0.8333, 0.1128], ["Si", 0.6667, 1.0, 0.1128], ["Si", 0.8333, 0.3333, 0.1128], ["Si", 0.0, 0.6667, 0.1128], ["Si", 0.0, 0.1667, 0.1128], ["C", 0.1667, 0.6667, 0.127], ["C", 0.3333, 0.0, 0.127], ["C", 0.1667, 0.1667, 0.127], ["C", 0.3333, 0.5, 0.127], ["C", 0.5, 0.8333, 0.127], ["C", 0.5, 0.3333, 0.127], ["C", 0.6667, 0.6667, 0.127], ["C", 0.8333, 0.0, 0.127], ["C", 0.6667, 0.1667, 0.127], ["C", 0.8333, 0.5, 0.127], ["C", 0.0, 0.8333, 0.127], ["C", 0.0, 0.3333, 0.127], ["Si", 0.1667, 0.6667, 0.1693], ["Si", 0.3333, 0.0, 0.1693], ["Si", 0.1667, 0.1667, 0.1693], ["Si", 0.3333, 0.5, 0.1693], ["Si", 0.5, 0.8333, 0.1693], ["Si", 0.5, 0.3333, 0.1693], ["Si", 0.6667, 0.6667, 0.1693], ["Si", 0.8333, 0.0, 0.1693], ["Si", 0.6667, 0.1667, 0.1693], ["Si", 0.8333, 0.5, 0.1693], ["Si", 0.0, 0.8333, 0.1693], ["Si", 0.0, 0.3333, 0.1693], ["C", 1.0, 0.5, 0.1832], ["C", 0.1667, 0.8333, 0.1832], ["C", 0.0, 0.0, 0.1832], ["C", 0.1667, 0.3333, 0.1832], ["C", 0.3333, 0.6667, 0.1832], ["C", 0.3333, 0.1667, 0.1832], ["C", 0.5, 0.5, 0.1832], ["C", 0.6667, 0.8333, 0.1832], ["C", 0.5, 1.0, 0.1832], ["C", 0.6667, 0.3333, 0.1832], ["C", 0.8333, 0.6667, 0.1832], ["C", 0.8333, 0.1667, 0.1832], ["Si", 1.0, 0.5, 0.2257], ["Si", 0.1667, 0.8333, 0.2257], ["Si", 0.0, 0.0, 0.2257], ["Si", 0.1667, 0.3333, 0.2257], ["Si", 0.3333, 0.6667, 0.2257], ["Si", 0.3333, 0.1667, 0.2257], ["Si", 0.5, 0.5, 0.2257], ["Si", 0.6667, 0.8333, 0.2257], ["Si", 0.5, 1.0, 0.2257], ["Si", 0.6667, 0.3333, 0.2257], ["Si", 0.8333, 0.6667, 0.2257], ["Si", 0.8333, 0.1667, 0.2257], ["C", 0.1667, 0.6667, 0.2398], ["C", 0.3333, 0.0, 0.2398], ["C", 0.1667, 0.1667, 0.2398], ["C", 0.3333, 0.5, 0.2398], ["C", 0.5, 0.8333, 0.2398], ["C", 0.5, 0.3333, 0.2398], ["C", 0.6667, 0.6667, 0.2398], ["C", 0.8333, 0.0, 0.2398], ["C", 0.6667, 0.1667, 0.2398], ["C", 0.8333, 0.5, 0.2398], ["C", 0.0, 0.8333, 0.2398], ["C", 0.0, 0.3333, 0.2398], ["H", 0.1667, 0.6667, 0.2638], ["H", 0.3333, 0.0, 0.2638], ["H", 0.1667, 0.1667, 0.2638], ["H", 0.3333, 0.5, 0.2638], ["H", 0.5, 0.8333, 0.2638], ["H", 0.5, 0.3333, 0.2638], ["H", 0.6667, 0.6667, 0.2638], ["H", 0.8333, 0.0, 0.2638], ["H", 0.6667, 0.1667, 0.2638], ["H", 0.8333, 0.5, 0.2638], ["H", 0.0, 0.8333, 0.2638], ["H", 0.0, 0.3333, 0.2638], ["O", 0.1851, 0.4991, 0.9123], ["Hf", 0.027, 0.8756, 0.9402], ["O", 0.6687, 0.6954, 0.8522], ["Hf", 0.5777, 0.4596, 0.8685], ["N", 0.522, 0.3951, 0.7378], ["O", 0.499, 0.5132, 0.9644], ["O", 0.3116, 0.2458, 0.7977], ["Hf", 0.6624, 0.6931, 0.6744], ["N", 0.8722, 0.7921, 0.903], ["O", 0.8893, 0.4793, 0.7215], ["Y", 0.0125, 0.3592, 0.737], ["N", 0.0632, 0.2712, 0.7804], ["O", 0.0571, 0.9789, 0.7615], ["N", 0.6766, 0.8494, 0.9623], ["N", 0.1677, 0.8386, 0.9623], ["O", 0.6592, 0.3254, 0.6528], ["O", 0.1908, 0.9922, 0.904], ["Hf", 0.5242, 0.4157, 0.7874], ["N", 0.499, 0.4963, 0.6558], ["Y", 0.4856, 0.2889, 0.682], ["Hf", 0.3051, 0.8372, 0.6764], ["Hf", 0.811, 0.8834, 0.8726], ["N", 0.6782, 0.8657, 0.6542], ["N", 0.4337, 0.5462, 0.7875], ["O", 0.2077, 0.5478, 0.7246], ["Y", 0.3988, 0.7148, 0.7432], ["N", 0.4926, 0.7798, 0.9101], ["Y", 0.6149, 0.7683, 0.8092], ["Y", 0.004, 0.7495, 0.7459], ["O", 0.9054, 0.3418, 0.9043], ["Hf", 0.6404, 0.9708, 0.9351], ["Hf", 0.3562, 0.528, 0.9347], ["O", 0.1673, 0.3289, 0.6495], ["O", 0.8634, 0.1205, 0.7164], ["O", 0.3508, 0.871, 0.7703], ["Y", 0.6773, 0.6832, 0.9347], ["Hf", 0.4395, 0.0437, 0.7416], ["N", 0.51, 0.6461, 0.7087], ["O", 0.459, 0.9051, 0.7121], ["O", 0.8367, 0.1635, 0.9607], ["O", 0.2704, 0.7935, 0.8729], ["N", 0.8594, 0.1764, 0.6529], ["Y", 0.8536, 0.9831, 0.7525], ["O", 0.335, 0.1811, 0.963], ["O", 0.2294, 0.959, 0.8313], ["O", 0.6678, 0.3405, 0.9614], ["Y", 0.2498, 0.2166, 0.7457], ["O", 0.1457, 0.8279, 0.6497], ["N", 0.6779, 0.383, 0.8944], ["Y", 0.4837, 0.1931, 0.9313], ["Y", 0.0162, 0.1355, 0.674], ["O", 0.0432, 0.6543, 0.7851], ["Hf", 0.2299, 0.4024, 0.8081], ["N", 0.498, 0.0067, 0.9577], ["O", 0.639, 0.8038, 0.7602], ["N", 0.0131, 0.9741, 0.8568], ["Y", 0.2709, 0.7741, 0.9295], ["Y", 0.0722, 0.0564, 0.81], ["Y", 0.3016, 0.5004, 0.6825], ["O", 0.4832, 0.5066, 0.9047], ["Hf", 0.4891, 0.8869, 0.8724], ["O", 0.8932, 0.3531, 0.843], ["Y", 0.6771, 0.063, 0.6817], ["N", 0.828, 0.0005, 0.8043], ["O", 0.3158, 0.0923, 0.7186], ["O", 0.0065, 0.0163, 0.9647], ["O", 0.315, 0.1602, 0.6516], ["Y", 0.2384, 0.7663, 0.8134], ["Y", 0.9505, 0.6227, 0.68], ["O", 0.7402, 0.0259, 0.8872], ["O", 0.5147, 0.1928, 0.7759], ["O", 0.1938, 0.5472, 0.8283], ["O", 0.9988, 0.5036, 0.6501], ["Hf", 0.7303, 0.2358, 0.8759], ["N", 0.8161, 0.7289, 0.7127], ["N", 0.7516, 0.5667, 0.7743], ["O", 0.0752, 0.1959, 0.9095], ["O", 0.6427, 0.1251, 0.8361], ["O", 0.4786, 0.0025, 0.6519], ["O", 0.1932, 0.36, 0.9633], ["O", 0.823, 0.6729, 0.6495], ["Hf", 0.0159, 0.3032, 0.9364], ["O", 0.1413, 0.7695, 0.7079], ["N", 0.8243, 0.3345, 0.7795], ["O", 0.1474, 0.261, 0.8428], ["Hf", 0.8493, 0.2044, 0.809], ["O", 0.1611, 0.2808, 0.7107], ["Y", 0.0796, 0.5218, 0.8708], ["Hf", 0.7091, 0.3681, 0.7451], ["Hf", 0.6397, 0.629, 0.7391], ["O", 0.0472, 0.6743, 0.906], ["O", 0.0011, 0.4749, 0.962], ["Hf", 0.0814, 0.8272, 0.8718], ["O", 0.5269, 0.0741, 0.8932], ["O", 0.3927, 0.2578, 0.8674], ["O", 0.3334, 0.6627, 0.9641], ["O", 0.6159, 0.1963, 0.7163], ["O", 0.4694, 0.823, 0.8296], ["N", 0.3178, 0.6835, 0.6543], ["N", 0.6281, 0.4089, 0.8268], ["Hf", 0.855, 0.5122, 0.8075], ["Hf", 0.1765, 0.1566, 0.8784], ["N", 0.8514, 0.6811, 0.9608], ["Y", 0.8528, 0.5042, 0.9315], ["Y", 0.4527, 0.1521, 0.8256], ["O", 0.9917, 0.6516, 0.8436]]}, "structure_after_r2scan": {"lattice_angstrom": [[9.228, 5.328, 0.0], [-9.228, 5.328, 0.0], [0.0, 0.0, 44.628]], "sites_fractional": [["Si", 0.9987, 0.4967, 0.6138], ["Si", 0.1636, 0.8298, 0.6137], ["Si", 0.9948, 0.9963, 0.6041], ["Si", 0.1651, 0.3368, 0.6127], ["Si", 0.3303, 0.6694, 0.6164], ["Si", 0.3268, 0.1614, 0.6149], ["Si", 0.4975, 0.4954, 0.6163], ["Si", 0.6661, 0.8342, 0.6166], ["Si", 0.4992, 0.0008, 0.6153], ["Si", 0.6642, 0.3299, 0.6167], ["Si", 0.8277, 0.6618, 0.6132], ["Si", 0.8416, 0.1689, 0.6162], ["C", 0.1644, 0.6656, 0.5997], ["C", 0.331, 0.998, 0.6006], ["C", 0.1636, 0.1655, 0.5995], ["C", 0.3341, 0.5023, 0.601], ["C", 0.4997, 0.8343, 0.6014], ["C", 0.4961, 0.3285, 0.6012], ["C", 0.6633, 0.6654, 0.6008], ["C", 0.8291, 0.9976, 0.5992], ["C", 0.6686, 0.166, 0.602], ["C", 0.8297, 0.4966, 0.6005], ["C", 0.9971, 0.8295, 0.5996], ["C", 0.9998, 0.3333, 0.5989], ["Si", 0.1671, 0.6664, 0.5579], ["Si", 0.334, 0.9997, 0.5581], ["Si", 0.1668, 0.1673, 0.5565], ["Si", 0.3339, 0.5016, 0.5584], ["Si", 0.4998, 0.833, 0.5587], ["Si", 0.4999, 0.3324, 0.5586], ["Si", 0.6648, 0.6658, 0.5583], ["Si", 0.8313, 0.9994, 0.5567], ["Si", 0.6673, 0.167, 0.5589], ["Si", 0.8316, 0.4983, 0.5581], ["Si", 0.9994, 0.8316, 0.5564], ["Si", 0.9996, 0.3338, 0.5575], ["C", 0.1667, 0.5, 0.5437], ["C", 0.3333, 0.8333, 0.5437], ["C", 0.1667, 1.0, 0.5437], ["C", 0.3333, 0.3333, 0.5437], ["C", 0.5, 0.6667, 0.5437], ["C", 0.5, 0.1667, 0.5437], ["C", 0.6667, 0.5, 0.5437], ["C", 0.8333, 0.8333, 0.5437], ["C", 0.6667, 1.0, 0.5437], ["C", 0.8333, 0.3333, 0.5437], ["C", 0.0, 0.6667, 0.5437], ["C", 0.0, 0.1667, 0.5437], ["Si", 0.1667, 0.5, 0.5012], ["Si", 0.3333, 0.8333, 0.5012], ["Si", 0.1667, 1.0, 0.5012], ["Si", 0.3333, 0.3333, 0.5012], ["Si", 0.5, 0.6667, 0.5012], ["Si", 0.5, 0.1667, 0.5012], ["Si", 0.6667, 0.5, 0.5012], ["Si", 0.8333, 0.8333, 0.5012], ["Si", 0.6667, 1.0, 0.5012], ["Si", 0.8333, 0.3333, 0.5012], ["Si", 0.0, 0.6667, 0.5012], ["Si", 0.0, 0.1667, 0.5012], ["C", 0.1667, 0.6667, 0.4871], ["C", 0.3333, 0.0, 0.4871], ["C", 0.1667, 0.1667, 0.4871], ["C", 0.3333, 0.5, 0.4871], ["C", 0.5, 0.8333, 0.4871], ["C", 0.5, 0.3333, 0.4871], ["C", 0.6667, 0.6667, 0.4871], ["C", 0.8333, 0.0, 0.4871], ["C", 0.6667, 0.1667, 0.4871], ["C", 0.8333, 0.5, 0.4871], ["C", 0.0, 0.8333, 0.4871], ["C", 0.0, 0.3333, 0.4871], ["Si", 0.1667, 0.6667, 0.4448], ["Si", 0.3333, 0.0, 0.4448], ["Si", 0.1667, 0.1667, 0.4448], ["Si", 0.3333, 0.5, 0.4448], ["Si", 0.5, 0.8333, 0.4448], ["Si", 0.5, 0.3333, 0.4448], ["Si", 0.6667, 0.6667, 0.4448], ["Si", 0.8333, 0.0, 0.4448], ["Si", 0.6667, 0.1667, 0.4448], ["Si", 0.8333, 0.5, 0.4448], ["Si", 0.0, 0.8333, 0.4448], ["Si", 0.0, 0.3333, 0.4448], ["C", 1.0, 0.5, 0.4308], ["C", 0.1667, 0.8333, 0.4308], ["C", 0.0, 0.0, 0.4308], ["C", 0.1667, 0.3333, 0.4308], ["C", 0.3333, 0.6667, 0.4308], ["C", 0.3333, 0.1667, 0.4308], ["C", 0.5, 0.5, 0.4308], ["C", 0.6667, 0.8333, 0.4308], ["C", 0.5, 1.0, 0.4308], ["C", 0.6667, 0.3333, 0.4308], ["C", 0.8333, 0.6667, 0.4308], ["C", 0.8333, 0.1667, 0.4308], ["Si", 1.0, 0.5, 0.3884], ["Si", 0.1667, 0.8333, 0.3884], ["Si", 0.0, 0.0, 0.3884], ["Si", 0.1667, 0.3333, 0.3884], ["Si", 0.3333, 0.6667, 0.3884], ["Si", 0.3333, 0.1667, 0.3884], ["Si", 0.5, 0.5, 0.3884], ["Si", 0.6667, 0.8333, 0.3884], ["Si", 0.5, 1.0, 0.3884], ["Si", 0.6667, 0.3333, 0.3884], ["Si", 0.8333, 0.6667, 0.3884], ["Si", 0.8333, 0.1667, 0.3884], ["C", 0.1667, 0.6667, 0.3742], ["C", 0.3333, 0.0, 0.3742], ["C", 0.1667, 0.1667, 0.3742], ["C", 0.3333, 0.5, 0.3742], ["C", 0.5, 0.8333, 0.3742], ["C", 0.5, 0.3333, 0.3742], ["C", 0.6667, 0.6667, 0.3742], ["C", 0.8333, 0.0, 0.3742], ["C", 0.6667, 0.1667, 0.3742], ["C", 0.8333, 0.5, 0.3742], ["C", 0.0, 0.8333, 0.3742], ["C", 0.0, 0.3333, 0.3742], ["H", 0.1667, 0.6667, 0.3503], ["H", 0.3333, 0.0, 0.3503], ["H", 0.1667, 0.1667, 0.3503], ["H", 0.3333, 0.5, 0.3503], ["H", 0.5, 0.8333, 0.3503], ["H", 0.5, 0.3333, 0.3503], ["H", 0.6667, 0.6667, 0.3503], ["H", 0.8333, 0.0, 0.3503], ["H", 0.6667, 0.1667, 0.3503], ["H", 0.8333, 0.5, 0.3503], ["H", 0.0, 0.8333, 0.3503], ["H", 0.0, 0.3333, 0.3503], ["Si", 0.0021, 0.4946, 0.9988], ["Si", 0.1654, 0.8336, 0.0002], ["Si", 0.0013, 0.0046, 0.0025], ["Si", 0.1727, 0.3362, 0.001], ["Si", 0.3315, 0.6679, 0.0005], ["Si", 0.3342, 0.1677, 0.9988], ["Si", 0.5, 0.5026, 0.0005], ["Si", 0.6679, 0.833, 1.0], ["Si", 0.4986, 0.0006, 0.9974], ["Si", 0.6709, 0.3385, 0.9988], ["Si", 0.8402, 0.6704, 0.9995], ["Si", 0.8319, 0.1635, 0.9998], ["C", 0.1645, 0.6645, 0.0138], ["C", 0.3346, 0.0012, 0.0134], ["C", 0.1708, 0.1701, 0.0145], ["C", 0.335, 0.5032, 0.0146], ["C", 0.4999, 0.8346, 0.0132], ["C", 0.5019, 0.3355, 0.0131], ["C", 0.6691, 0.6666, 0.0138], ["C", 0.8321, 0.0006, 0.0147], ["C", 0.6671, 0.1681, 0.0124], ["C", 0.8379, 0.5009, 0.0132], ["C", 0.0014, 0.8368, 0.0152], ["C", 0.0008, 0.3294, 0.0135], ["Si", 0.1658, 0.666, 0.0562], ["Si", 0.3339, 0.0003, 0.0558], ["Si", 0.1679, 0.1674, 0.0566], ["Si", 0.3337, 0.5006, 0.0567], ["Si", 0.4997, 0.8338, 0.0559], ["Si", 0.5005, 0.3336, 0.0558], ["Si", 0.6672, 0.6665, 0.0562], ["Si", 0.8326, 0.0, 0.0567], ["Si", 0.6664, 0.1666, 0.0556], ["Si", 0.8343, 0.5002, 0.0559], ["Si", 0.0001, 0.8336, 0.0567], ["Si", 0.9997, 0.3322, 0.0563], ["C", 0.1667, 0.5, 0.0704], ["C", 0.3333, 0.8333, 0.0704], ["C", 0.1667, 1.0, 0.0704], ["C", 0.3333, 0.3333, 0.0704], ["C", 0.5, 0.6667, 0.0704], ["C", 0.5, 0.1667, 0.0704], ["C", 0.6667, 0.5, 0.0704], ["C", 0.8333, 0.8333, 0.0704], ["C", 0.6667, 1.0, 0.0704], ["C", 0.8333, 0.3333, 0.0704], ["C", 0.0, 0.6667, 0.0704], ["C", 0.0, 0.1667, 0.0704], ["Si", 0.1667, 0.5, 0.1128], ["Si", 0.3333, 0.8333, 0.1128], ["Si", 0.1667, 1.0, 0.1128], ["Si", 0.3333, 0.3333, 0.1128], ["Si", 0.5, 0.6667, 0.1128], ["Si", 0.5, 0.1667, 0.1128], ["Si", 0.6667, 0.5, 0.1128], ["Si", 0.8333, 0.8333, 0.1128], ["Si", 0.6667, 1.0, 0.1128], ["Si", 0.8333, 0.3333, 0.1128], ["Si", 0.0, 0.6667, 0.1128], ["Si", 0.0, 0.1667, 0.1128], ["C", 0.1667, 0.6667, 0.127], ["C", 0.3333, 0.0, 0.127], ["C", 0.1667, 0.1667, 0.127], ["C", 0.3333, 0.5, 0.127], ["C", 0.5, 0.8333, 0.127], ["C", 0.5, 0.3333, 0.127], ["C", 0.6667, 0.6667, 0.127], ["C", 0.8333, 0.0, 0.127], ["C", 0.6667, 0.1667, 0.127], ["C", 0.8333, 0.5, 0.127], ["C", 0.0, 0.8333, 0.127], ["C", 0.0, 0.3333, 0.127], ["Si", 0.1667, 0.6667, 0.1693], ["Si", 0.3333, 0.0, 0.1693], ["Si", 0.1667, 0.1667, 0.1693], ["Si", 0.3333, 0.5, 0.1693], ["Si", 0.5, 0.8333, 0.1693], ["Si", 0.5, 0.3333, 0.1693], ["Si", 0.6667, 0.6667, 0.1693], ["Si", 0.8333, 0.0, 0.1693], ["Si", 0.6667, 0.1667, 0.1693], ["Si", 0.8333, 0.5, 0.1693], ["Si", 0.0, 0.8333, 0.1693], ["Si", 0.0, 0.3333, 0.1693], ["C", 1.0, 0.5, 0.1832], ["C", 0.1667, 0.8333, 0.1832], ["C", 0.0, 0.0, 0.1832], ["C", 0.1667, 0.3333, 0.1832], ["C", 0.3333, 0.6667, 0.1832], ["C", 0.3333, 0.1667, 0.1832], ["C", 0.5, 0.5, 0.1832], ["C", 0.6667, 0.8333, 0.1832], ["C", 0.5, 1.0, 0.1832], ["C", 0.6667, 0.3333, 0.1832], ["C", 0.8333, 0.6667, 0.1832], ["C", 0.8333, 0.1667, 0.1832], ["Si", 1.0, 0.5, 0.2257], ["Si", 0.1667, 0.8333, 0.2257], ["Si", 0.0, 0.0, 0.2257], ["Si", 0.1667, 0.3333, 0.2257], ["Si", 0.3333, 0.6667, 0.2257], ["Si", 0.3333, 0.1667, 0.2257], ["Si", 0.5, 0.5, 0.2257], ["Si", 0.6667, 0.8333, 0.2257], ["Si", 0.5, 1.0, 0.2257], ["Si", 0.6667, 0.3333, 0.2257], ["Si", 0.8333, 0.6667, 0.2257], ["Si", 0.8333, 0.1667, 0.2257], ["C", 0.1667, 0.6667, 0.2398], ["C", 0.3333, 0.0, 0.2398], ["C", 0.1667, 0.1667, 0.2398], ["C", 0.3333, 0.5, 0.2398], ["C", 0.5, 0.8333, 0.2398], ["C", 0.5, 0.3333, 0.2398], ["C", 0.6667, 0.6667, 0.2398], ["C", 0.8333, 0.0, 0.2398], ["C", 0.6667, 0.1667, 0.2398], ["C", 0.8333, 0.5, 0.2398], ["C", 0.0, 0.8333, 0.2398], ["C", 0.0, 0.3333, 0.2398], ["H", 0.1667, 0.6667, 0.2638], ["H", 0.3333, 0.0, 0.2638], ["H", 0.1667, 0.1667, 0.2638], ["H", 0.3333, 0.5, 0.2638], ["H", 0.5, 0.8333, 0.2638], ["H", 0.5, 0.3333, 0.2638], ["H", 0.6667, 0.6667, 0.2638], ["H", 0.8333, 0.0, 0.2638], ["H", 0.6667, 0.1667, 0.2638], ["H", 0.8333, 0.5, 0.2638], ["H", 0.0, 0.8333, 0.2638], ["H", 0.0, 0.3333, 0.2638], ["O", 0.1886, 0.4251, 0.9074], ["Hf", 0.033, 0.8881, 0.9405], ["O", 0.6887, 0.6654, 0.851], ["Hf", 0.5763, 0.4454, 0.8699], ["N", 0.5423, 0.3608, 0.7395], ["O", 0.4919, 0.5143, 0.9633], ["O", 0.3357, 0.2215, 0.8035], ["Hf", 0.6691, 0.6762, 0.6755], ["N", 0.8937, 0.7564, 0.903], ["O", 0.906, 0.4625, 0.7216], ["Y", 0.0318, 0.3362, 0.7396], ["N", 0.1229, 0.2577, 0.7759], ["O", 0.0693, 0.9502, 0.7615], ["N", 0.6729, 0.8384, 0.9617], ["N", 0.1571, 0.8317, 0.9624], ["O", 0.6546, 0.3238, 0.6536], ["O", 0.1985, 0.9734, 0.9057], ["Hf", 0.5555, 0.3793, 0.7924], ["N", 0.5024, 0.4918, 0.655], ["Y", 0.4747, 0.2828, 0.6816], ["Hf", 0.313, 0.8359, 0.6773], ["Hf", 0.8318, 0.847, 0.8729], ["N", 0.6811, 0.8469, 0.6551], ["N", 0.4696, 0.5151, 0.7906], ["O", 0.218, 0.5246, 0.7245], ["Y", 0.4121, 0.6935, 0.7424], ["N", 0.4604, 0.7558, 0.9101], ["Y", 0.6311, 0.7424, 0.8095], ["Y", 0.0165, 0.7214, 0.7473], ["O", 0.9058, 0.3289, 0.9025], ["Hf", 0.6553, 0.975, 0.9362], ["Hf", 0.362, 0.5471, 0.932], ["O", 0.1699, 0.3298, 0.6489], ["O", 0.9015, 0.1007, 0.7147], ["O", 0.3811, 0.8478, 0.7714], ["Y", 0.6814, 0.6689, 0.9356], ["Hf", 0.4627, 0.0233, 0.7437], ["N", 0.5174, 0.6099, 0.7102], ["O", 0.4659, 0.8786, 0.7119], ["O", 0.8306, 0.1534, 0.9608], ["O", 0.3288, 0.8726, 0.867], ["N", 0.8695, 0.1584, 0.6528], ["Y", 0.869, 0.9512, 0.7504], ["O", 0.3385, 0.1735, 0.9623], ["O", 0.2133, 0.9221, 0.8226], ["O", 0.679, 0.3495, 0.9617], ["Y", 0.2755, 0.2013, 0.7463], ["O", 0.1507, 0.8253, 0.6505], ["N", 0.6904, 0.3994, 0.8979], ["Y", 0.5061, 0.206, 0.9327], ["Y", 0.0447, 0.1325, 0.6733], ["O", 0.0713, 0.6154, 0.7829], ["Hf", 0.259, 0.38, 0.8084], ["N", 0.5034, 0.005, 0.9578], ["O", 0.6501, 0.7763, 0.7604], ["N", 0.0354, 0.9593, 0.8571], ["Y", 0.2986, 0.8203, 0.93], ["Y", 0.0863, 0.0396, 0.8094], ["Y", 0.3096, 0.4954, 0.6813], ["O", 0.4938, 0.5101, 0.9039], ["Hf", 0.5221, 0.8847, 0.8724], ["O", 0.9036, 0.3272, 0.8412], ["Y", 0.692, 0.0409, 0.6823], ["N", 0.8414, 0.9833, 0.8031], ["O", 0.3426, 0.069, 0.7184], ["O", 0.0037, 0.019, 0.966], ["O", 0.3009, 0.1516, 0.6513], ["Y", 0.2602, 0.743, 0.8129], ["Y", 0.957, 0.6088, 0.6806], ["O", 0.7319, 0.9457, 0.8911], ["O", 0.5266, 0.1609, 0.7805], ["O", 0.2152, 0.525, 0.8271], ["O", 0.9976, 0.4906, 0.6496], ["Hf", 0.7334, 0.2635, 0.8738], ["N", 0.825, 0.7063, 0.7155], ["N", 0.7735, 0.5332, 0.7776], ["O", 0.0342, 0.1286, 0.9115], ["O", 0.6388, 0.0858, 0.8399], ["O", 0.4897, 0.002, 0.653], ["O", 0.1855, 0.3516, 0.9635], ["O", 0.831, 0.6662, 0.6501], ["Hf", 0.0175, 0.2794, 0.9355], ["O", 0.1488, 0.7505, 0.7083], ["N", 0.8477, 0.3015, 0.7792], ["O", 0.1587, 0.2478, 0.8448], ["Hf", 0.8141, 0.1555, 0.8118], ["O", 0.2127, 0.2668, 0.7067], ["Y", 0.097, 0.4828, 0.8696], ["Hf", 0.733, 0.3438, 0.7456], ["Hf", 0.6445, 0.5938, 0.7411], ["O", 0.1014, 0.6571, 0.9004], ["O", 0.0002, 0.4644, 0.9619], ["Hf", 0.1105, 0.8139, 0.8696], ["O", 0.5855, 0.0878, 0.8979], ["O", 0.3947, 0.2327, 0.8722], ["O", 0.3198, 0.6622, 0.9633], ["O", 0.6545, 0.1548, 0.7234], ["O", 0.4857, 0.788, 0.8326], ["N", 0.3224, 0.6822, 0.6547], ["N", 0.6451, 0.3586, 0.8335], ["Hf", 0.8948, 0.4867, 0.8073], ["Hf", 0.1733, 0.1406, 0.8811], ["N", 0.8572, 0.6818, 0.9612], ["Y", 0.8901, 0.5292, 0.9298], ["Y", 0.4344, 0.1066, 0.831], ["O", 0.0258, 0.6314, 0.8424]]}, "definitions": "The barrier for holes is the channel's valence edge less the insulator's, and that for electrons is the insulator's conduction edge less the channel's. By our own rule, the glass's valence edge passes over one filled level for every 20 anions, which in oxides usually puts it 0.2 to 0.7 eV under the highest, and with nitrogen can put it further. Its conduction edge passes over up to as many empty levels that are spread over fewer than ten atoms.", "run_times": ["r²SCAN and HSE06 on the channel's crystal (8 atoms): 8 s on 16 vCPUs (Intel Xeon).", "melt, quench and vibrations of the glass with PET-MAD, 6 runs (101 atoms): 1,711 to 2,421 s each on 4 vCPUs (AMD EPYC).", "r²SCAN relaxation of the glass in the DFT code, 6 runs (101 atoms): 161 to 929 s each on 16 vCPUs (AMD EPYC, Intel Xeon).", "levels of the glass in the DFT code, once with HSE06 and twice with dielectric-dependent PBE0, 6 runs (101 atoms): 604 to 1,437 s each on 16 vCPUs (AMD EPYC, Intel Xeon).", "melt and quench of the insulator on the channel with PET-MAD, 10 runs (274 atoms): 1,039 to 1,547 s each on 16 vCPUs (AMD EPYC).", "r²SCAN relaxation of the stack in the DFT code, 10 runs (370 atoms): 258 to 1,204 s each on 16 vCPUs (Intel Xeon)."]}